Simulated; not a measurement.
{"formula": "K2Y(CO3)(PO4)", "space_group": "P2_1/m", "property": "spin–orbit splittings at the band edges", "method": {"name": "r²SCAN with spin–orbit coupling", "program": "dft", "known_error": "In our tests on 11 semiconductors with no atom heavier than tellurium, r²SCAN's split-off energies were typically 5% under the measured ones (in Carrier and Wei, arXiv:cond-mat/0403409), while its gaps are usually too narrow, and its spin splittings have had only one test against measurement (Sakano et al., arXiv:1205.3005)."}, "notes": ["The bands, and so the gap, were made self-consistent with spin–orbit coupling, with no atom moved.", "The crystal has an inversion, which with time reversal keeps every level twofold, so no band's spins are split.", "Coordinates of k are in the reciprocal axes of the conventional cell.", "The remaining notes are on the crystal's structure and ground state.", "The gap in r²SCAN is typically 20 to 30% too narrow, by our tests."], "structure": {"cell": {"a": 5.632, "b": 7.079, "c": 10.014, "beta": 90.3}, "sites": [["K", "4f", 0.2575, 0.0194, 0.2159], ["Y", "2e", 0.2044, 0.25, 0.622], ["C", "2e", 0.2565, 0.25, 0.8935], ["P", "2e", 0.7107, 0.25, 0.4331], ["O", "2e", 0.0473, 0.25, 0.8375], ["O", "2e", 0.2894, 0.25, 0.0166], ["O", "2e", 0.4337, 0.25, 0.8083], ["O", "2e", 0.4352, 0.25, 0.4393], ["O", "2e", 0.8121, 0.25, 0.5776], ["O", "4f", 0.2034, 0.5707, 0.6389]], "relaxed_in": "r²SCAN", "starting_structure": "a calculated one from the Materials Project"}, "values": {"r²SCAN_gap_without_the_coupling_eV": 5.14, "r²SCAN_gap_with_the_coupling_eV": 5.14, "valence_top_at": "zone-boundary point k = (0.5, 0, 0)", "conduction_bottom_at": "Γ", "valence_spin_splitting_meV": 0, "valence_spin_splitting_coefficient_α_eV_Å": 0, "conduction_spin_splitting_meV": 0, "conduction_spin_splitting_coefficient_α_eV_Å": 0}, "ground_state": {"method": "r²SCAN", "program": "dft", "energy_above_hull_meV_per_atom": 54, "magnetic_order": "none"}, "notes_on_the_results": {"notes": ["Without the coupling, neither edge is a threefold level that lies clear of the other bands, so no split-off energy is given."]}, "run_times": {"this_property": ["r²SCAN+SOC single point with band energies (24 atoms, 24 k-points, with a search for the band edges over many further k-points): 12 s on 16 vCPUs (AMD EPYC)."]}}